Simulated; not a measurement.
{"formula": "Zn3(PO4)2", "space_group": "P2_1/c", "property": "lattice thermal conductivity", "of": {"temperature_K": 600}, "method": {"name": "the phonons' Boltzmann equation with three-phonon, four-phonon and isotope scattering, and wave-like tunnelling between branches, on forces from r²SCAN", "program": "The DFT code, phono3py 4.13 and FourPhonon 1.3, with our own scripts for the force constants", "known_error": "In our tests near 300 K, some in PBEsol, crystals that were too anharmonic for this method or had imaginary modes came out at 0.3 to 4 times the measured value."}, "notes": ["The crystal is taken as perfectly ordered, and any mixing of its elements on one kind of site, as in a solid solution, would usually lower the conductivity, and greatly if their masses differ widely.", "An element's sites are numbered in the order in which the structure lists them.", "Wavevectors q are in the reciprocal axes of the conventional cell.", "The remaining notes are on the crystal's structure and ground state.", "The gap in r²SCAN is typically 20 to 30% too narrow, by our tests."], "caution": "Some of these results are doubtful; see the notes after them.", "values": {"conductivity_W_per_m_K": null}, "structure": {"cell": {"a": 5.042, "b": 8.426, "c": 8.656, "beta": 119.97}, "sites": [["Zn", "2a", 0, 0, 0], ["Zn", "4e", 0.0419, 0.1386, 0.6187], ["P", "4e", 0.3367, 0.6912, 0.3046], ["O", "4e", 0.184, 0.6425, 0.7487], ["O", "4e", 0.1923, 0.5794, 0.1411], ["O", "4e", 0.2753, 0.6315, 0.4503], ["O", "4e", 0.3167, 0.1976, 0.1261]], "relaxed_in": "r²SCAN", "starting_structure": "a calculated one from the Materials Project"}, "ground_state": {"method": "r²SCAN", "program": "dft", "energy_above_hull_meV_per_atom": 0, "magnetic_order": "none"}, "notes_on_the_results": {"notes": ["The conductivity isn't settled, since at 600 K the calculated widths of its phonons are on average 11.3% of their frequencies, and we trust this perturbation theory only up to 8%. Without four-phonon scattering, whose calculated rates are unsure once they are so high, the mean width would be 7.3%. The fitted force constants give no imaginary phonon.", "The solution itself came to 1.02 W/(m K), as a mean over directions. That and the figures below may be far off, and count as no values. In our tests, crystals that were too anharmonic mostly came out at 0.4 to 0.9 times their measured conductivities, but CuI at 4 times. The force constants were fitted to the forces in 70 randomly displaced supercells, with Born charges found by perturbation theory with r²SCAN.", "By direction, the solution came to 1.19 W/(m K) along a, 0.85 along b and 1.10 along c, and its principal values are 0.85, 1.00 and 1.21. The lowest lies along b.", "The heat capacity is 2.96 MJ/(m³ K). In displacements as large as classical thermal motion's, the cubic forces are 19% of the harmonic ones. The strongest bonds set that figure, which says little of a loosely held atom. Over all the modes, most of which carry little heat, the phonons' widths are on average 11.3% of their frequencies, and would be 7.3% without four-phonon scattering. Four-phonon collisions make 31% of the scattering of those that carry the heat.", "Half of the heat is carried by phonons below 56 cm⁻¹, and nine tenths below 337, in a spectrum that reaches 1164 and whose widest gap runs from 643 to 946. Half is carried by free paths of over 2.0 nm, in modes that hold 1.2% of the heat capacity. Half is carried by phonons that are faster than 2.3 km/s, and half by those that live longer than 0.81 ps. These medians follow whichever modes still carry the heat, so more scattering can raise them.", "By frequency, in steps of 100 cm⁻¹ from zero, the shares of the heat are 68, 15, 7, 2, 1, 1 and 1%, with 5% above 700. By branch, counted from the lowest at each wavevector, the first 6 carry 27, 18, 15, 2, 1 and 1%, and the other 72 together 35%.", "These are the 8 modes with the largest shares of the heat on this mesh of 225 wavevectors, each with its number of equivalent wavevectors, its frequency, speed and lifetime, and their joint share: branch 3 at q = (0, 0, 1/5), ×2, 44 cm⁻¹, 4.7 km/s, 3.8 ps, 4.5%; branch 1 at q = (1/9, 0, 0), ×2, 22 cm⁻¹, 2.3 km/s, 14 ps, 3.9%; branch 1 at q = (0, 0, 1/5), ×2, 22 cm⁻¹, 2.6 km/s, 6.9 ps, 2.5%; branch 3 at q = (1/9, 0, 0), ×2, 51 cm⁻¹, 5.7 km/s, 1.4 ps, 2.3%; branch 3 at q = (1/9, 0, −1/5), ×2, 55 cm⁻¹, 5.7 km/s, 1.1 ps, 2.0%; branch 1 at q = (0, 1/5, 0), ×2, 21 cm⁻¹, 2.6 km/s, 5.4 ps, 1.9%; branch 2 at q = (0, 1/5, 1/5), ×4, 31 cm⁻¹, 2.4 km/s, 3.4 ps, 1.7%; branch 3 at q = (0, 1/5, 1/5), ×4, 61 cm⁻¹, 3.9 km/s, 1.2 ps, 1.6%. The modes nearest Γ also stand for the longer waves that the mesh misses, so their shares, and those of the lowest frequencies, depend on the mesh. The four-phonon rates are sampled at random, so the lifetime and share of a mode that is scattered mostly that way can be far off.", "It would be 21% higher without four-phonon scattering, the same with one isotope of each element, and the same by relaxation times, which treat every collision as resisting the flow. Tunnelling between modes gives 61% of it, or 0.63 W/(m K), which is left out of the shares of the heat above. Our own correction for the longest sound waves, which phono3py's mesh samples poorly, gives 6% of the conductivity. In grains of 100 nm, whose walls scatter every phonon, it is 1.00 W/(m K), or 98% as much. Of the heat in those grains, tunnelling aside, half is carried below 61 cm⁻¹ and nine tenths below 351, and the lowest three branches carry 58%. With the bulk crystal's tunnelling, the conductivity within such a grain is 1.18 W/(m K) along a, 0.84 along b and 1.07 along c. Tunnelling isn't calculated again for the mean values without four-phonon scattering, with one isotope of each element and in grains, but is held at 0.63 W/(m K).", "By the fitted force constants, the lowest optical mode at Γ is 68 cm⁻¹, with 52% of its kinetic energy on O (29% on O3 and 18% on O4), 36% on Zn (20% on Zn1 and 16% on Zn2) and 12% on P; and the lowest mode of the waves that double the cell, at q = (1/2, 0, 0), is 37 cm⁻¹, moving the atoms mostly along c, with 51% of its kinetic energy on Zn (43% on Zn2), 36% on O (14% on O2 and 14% on O3) and 13% on P. Under 40 cm⁻¹ the fit can be off by tens of cm⁻¹, and can hide a weak instability.", "At 600 K its phonons are strongly damped. Heat then also shifts their frequencies, which is left out, and can change the value by a third or more.", "A separate calculation of its harmonic spectrum, by frozen waves, found no imaginary mode at its own wavevectors."]}, "run_times": {"this_property": ["Drawing of randomly displaced supercells: 3 s on 4 vCPUs (Intel Xeon).", "r²SCAN single point, 74 runs: from 9 s (78 atoms, 4 k-points) to 32 s (130 atoms, 6 k-points) on 16 vCPUs (AMD EPYC), summing to 20 min.", "r²SCAN DFPT permittivity and Born charges with their ground state (26 atoms, 36 k-points, further k-points of its own for the field's response): 23 s on 16 vCPUs (AMD EPYC).", "phono3py and FourPhonon, phonon Boltzmann transport with three-phonon scattering and randomly sampled four-phonon processes, after a fit of force constants to given forces (26 atoms, 225 three-phonon q-points): 9.3 min on 16 vCPUs (AMD EPYC).", "Together these used 7.8 vCPU-hours."]}}